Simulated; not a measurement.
{"formula": "K2Tl2CdCl6", "space_group": "C2/m", "property": "band gap", "method": {"name": "HSE06, without phonons or spin–orbit coupling, but for the values that name the coupling", "program": "dft"}, "notes": ["HSE06's band edges were sought on its k-mesh, at points where the ground state's bands lie at or near their edges, and where its own levels pointed to a narrower gap. So a place that symmetry doesn't fix is usually taken from those bands, and is only rough.", "The change that spin–orbit coupling makes to the gap is from HSE06 made self-consistent with it.", "In our tests on five halides of Tl or Pb, HSE06's gap with the coupling was 0.4 to 1.0 eV narrower than the measured one.", "Coordinates of k are in the reciprocal axes of the conventional cell."], "structure": {"cell": {"a": 7.691, "b": 12.502, "c": 7.48, "beta": 108.8}, "sites": [["K", "4g", 0, 0.3416, 0], ["Tl", "4h", 0, 0.1827, 0.5], ["Cd", "2a", 0, 0, 0], ["Cl", "4i", 0.2024, 0, 0.7682], ["Cl", "8j", 0.2159, 0.1482, 0.2119]], "relaxed_in": "r²SCAN+rVV10", "starting_structure": "a calculated one from the Alexandria database"}, "values": {"band_gap_eV": 4.45, "gap_type": "indirect", "valence_top_at": "near k = (0.57, 0, −0.01)", "conduction_bottom_at": "zone-boundary point k = (0, 0, 0.5)", "least_direct_gap_eV": 4.64, "least_direct_gap_at": "near k = (0.67, 0, −0.07)", "band_gap_with_spin_orbit_eV": 4.32, "least_direct_gap_with_spin_orbit_eV": 4.43}, "ground_state": {"method": "r²SCAN+rVV10", "program": "dft", "energy_above_hull_meV_per_atom": 49, "band_gap_eV": 3.86, "band_gap_with_spin_orbit_eV": 3.72, "magnetic_order": "none"}, "notes_on_the_results": {"on_the_method": {"known_error": "In our tests on ten ionic halides to which it gave 4 to 6 eV, HSE06 was 1.1 to 2.6 eV narrower than the measured band gap."}}, "run_times": {"this_property": ["HSE06 single point with band energies, 2 runs (11 atoms): 25 s (18 k-points, bands at 2 k-points) and 29 s (3×3×3 k-mesh, bands at 11 k-points) on 16 vCPUs (Intel Xeon).", "HSE06+SOC single point with band energies (11 atoms, 18 k-points, bands at 2 k-points): 1.8 min on 16 vCPUs (Intel Xeon).", "Together these used 43 vCPU-minutes."]}}